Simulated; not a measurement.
{"formula": "PbNiF6", "space_group": "R-3", "property": "altermagnetism and spin splitting", "method": {"name": "r²SCAN+U (U = 2.4 eV on Ni)", "program": "dft", "known_error": "Its classing of a given order agreed with a second analysis for all 137 antiferromagnets in our tests, so it is as sure as the calculated order and structure."}, "notes": ["The values leave out spin–orbit coupling.", "The remaining notes are on the crystal's structure and ground state.", "In our tests on five chlorides and bromides, the gap in r²SCAN with a U was up to 1.5 eV too narrow. We have tested no fluoride, whose gap may be several eV too narrow.", "r²SCAN+U can choose the wrong magnetic order, or give one to a crystal that really has none."], "values": {"is_altermagnet": false, "largest_spin_moment_within_a_sphere_μB": 1.75}, "structure": {"cell": {"a": 5.115, "c": 14.218}, "sites": [["Pb", "3a", 0, 0, 0], ["Ni", "3b", 0, 0, 0.5], ["F", "18f", 0.0096, 0.3573, 0.2485]], "relaxed_in": "r²SCAN+U (U = 2.4 eV on Ni)", "starting_structure": "a measured one from the Crystallography Open Database"}, "ground_state": {"method": "r²SCAN+U", "program": "dft", "energy_above_hull_meV_per_atom": 0, "magnetic_order": "antiferromagnetic"}, "notes_on_the_results": {"notes": ["In the calculated order, spins are opposed in 2/3 of the Ni–Ni pairs at 5.12 Å and in 2/3 at 5.58 Å. The real crystal's pattern can be another.", "It isn't an altermagnet, since a translation takes one spin's atoms to the other's, which makes the two spins' bands the same at every k-point. None of the orders that were searched is one."]}}